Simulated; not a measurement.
{"formula": "Rb2KHoF6", "space_group": "Fm-3m", "property": "lattice thermal conductivity", "of": {"temperature_K": 300}, "method": {"name": "harmonic phonons by finite displacements in r²SCAN", "program": "Our DFT code for the forces and phonopy 4.13 for the interpolation, with our own scripts for the force constants and sums", "known_error": "In our tests of r²SCAN, 11 of 136 crystals with a measured structure had an imaginary mode, and in 7 crystals whose lowest mode was at 20i to 73i cm⁻¹, VASP's lay within 9 cm⁻¹ of it."}, "notes": ["Our tests of these vibrations against measurement had no crystal with a partly filled 4f shell in the core.", "The remaining notes are on the crystal's structure and ground state.", "Ho is calculated as trivalent, with its 4f electrons held in the core, so their moment and levels are left out. Its PAW file is pslibrary's, regenerated with an added f projector that was set by agreement with VASP.", "The gap in r²SCAN is usually too narrow, but the 4f levels that are left out, above all Pr's and Tb's, can really lie inside a wide gap, and make the real one narrower still."], "caution": "Some of these results are doubtful; see the notes after them.", "structure": {"cell": {"a": 9.293}, "sites": [["Rb", "8c", 0.25, 0.25, 0.25], ["K", "4a", 0, 0, 0], ["Ho", "4b", 0.5, 0.5, 0.5], ["F", "24e", 0.2694, 0, 0]], "relaxed_in": "r²SCAN", "starting_structure": "a calculated one from the Open Quantum Materials Database"}, "values": {"conductivity_W_per_m_K": null}, "ground_state": {"method": "r²SCAN", "program": "our DFT code", "energy_above_hull_meV_per_atom": 29, "magnetic_order_without_4f_moments": "none"}, "notes_on_the_results": {"notes": ["No conductivity was calculated, since the Boltzmann equation needs every phonon to be real.", "There are imaginary modes at 8 of the 8 wavevectors that were calculated. The lowest calculated mode is 91i cm⁻¹ at Γ. It has 100% of its kinetic energy on F. F moves furthest. So the crystal would distort at 0 K, unless zero-point motion prevents it. Heat can make such a structure stable, which harmonic phonons can't show.", "The remaining notes are on the crystal's structure and ground state.", "The crystal lies 29 meV per atom above another structure of this formula, one built by analogy with a form of Rb₂KYF₆, in space group P2_1/c."]}, "run_times": {"this_property": ["Our DFT code, r²SCAN single point, 13 runs: from 7 s (10 atoms, 4×4×4 k-mesh) to 35 s (20 atoms, 32 k-points) on 4 vCPUs (AMD EPYC), summing to 5.4 min.", "Our DFT code, r²SCAN single point, 25 runs (40 atoms, 16 k-points): 11 to 24 s each on 16 vCPUs (AMD EPYC), summing to 7.7 min.", "Our DFT code, r²SCAN DFPT permittivity and Born charges with their ground state (10 atoms, 4×4×4 k-mesh): 36 s on 4 vCPUs (AMD EPYC).", "phonopy, phonon spectrum and thermal properties from given force constants (10 atoms): 3 s on 4 vCPUs (AMD EPYC).", "phonopy, phonon density of states from given force constants (10 atoms): 4 s on 4 vCPUs (AMD EPYC).", "Together these used 2.5 vCPU-hours."]}}